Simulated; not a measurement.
{"formula": "ScAu2In", "space_group": "Fm-3m", "property": "surface energy and work function", "of": {"face": "(1 1 1)", "termination": "half a plane of In, with Au at 0.97 Å beneath it as cut"}, "method": {"name": "r²SCAN on a slab", "program": "dft", "known_error": "In our r²SCAN tests, work functions were 0.2 eV too low on average and up to 0.7 (37 faces of 16 crystals), and five elements' mean surface energies within 21% of measurement; compounds' are untested."}, "notes": ["The surface stress is rough: in our test on one face of a metal, it went from 0.8 to 1.9 N/m with the mesh and the thickness.", "The cut leaves half of one plane on each side, and a face that ends in a whole plane can have very different values.", "The cut breaks 20.3 Au–In (2.92 Å), 15.3 Au–Au (3.37 Å), 15.3 Sc–In (3.37 Å) and 10.2 Sc–Au (2.92 Å) bonds per nm², for the two new faces together.", "The slab is bare and stoichiometric. A learned potential (PET-OMat) chose its cut and starting positions, from which r²SCAN relaxed it. A reconstruction may have been missed, and no other thickness was tried.", "The values leave out spin–orbit coupling."], "values": {"surface_energy_J_per_m2": 1.07, "work_function_eV": 4.48, "tensile_surface_stress_averaged_over_directions_N_per_m": 1.8, "outer_atoms_move_out_from_slab_middle_A": {"In": -0.22}}, "structure": {"cell": {"a": 6.738}, "sites": [["Sc", "4a", 0, 0, 0], ["Au", "8c", 0.25, 0.25, 0.25], ["In", "4b", 0.5, 0.5, 0.5]], "relaxed_in": "r²SCAN", "starting_structure": "a measured one from the Crystallography Open Database", "slab": {"atoms": 32, "thickness_A": 15.6, "surface_cell": {"a": 4.76, "b": 8.25, "gamma": 90.0}}}, "ground_state": {"method": "r²SCAN", "program": "dft", "energy_above_hull_meV_per_atom": 17, "magnetic_order": "none"}, "notes_on_the_results": {"notes": ["Another cut of this face gives 1.12 J/m², as the mean of its two sides."]}, "run_times": {"this_property": ["The learned potential PET-OMat, first guess at the structure, which DFT may not use (4 atoms): 13 s on 4 vCPUs (Intel Xeon).", "The learned potential PET-OMat, screening and relaxations of candidate slabs, 3 runs (at most 112 atoms): from 31 s (1 face) to 82 s (8 faces) on 16 vCPUs, summing to 2.7 min.", "r²SCAN relaxation in a fixed cell (28 atoms, 48 k-points, cell with vacuum, 4 steps): 2.0 min on 4 vCPUs (Intel Xeon Platinum 8488C).", "r²SCAN relaxation in a fixed cell, 4 runs (cell with vacuum): from 18 s (16 atoms, 64 k-points, 5 steps) to 41 s (32 atoms, 40 k-points, 4 steps) on 16 vCPUs (AMD EPYC), summing to 1.9 min.", "r²SCAN single point, 4 runs: from 28 s (4 atoms, 2,448 k-points) to 82 s (28 atoms, 108 k-points, cell with vacuum) on 4 vCPUs (AMD EPYC), summing to 3.1 min.", "r²SCAN single point, 5 runs: from 21 s (16 atoms, 144 k-points, cell with vacuum) to 51 s (32 atoms, 84 k-points, cell with vacuum) on 16 vCPUs (AMD EPYC), summing to 2.8 min.", "Together these used 2.3 vCPU-hours.", "These runs were for 5 cuts of its faces together."]}}